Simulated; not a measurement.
{"formula": "Zn2InO2(PO4)", "space_group": "C2/c", "property": "effective masses", "method": {"name": "r²SCAN without spin–orbit coupling or phonons, as the bare bands' conductivity masses, averaged over each edge's carriers at 300 K", "program": "The DFT code and BoltzTraP2 26.3.1", "known_error": "In our tests against HSE06 with spin–orbit coupling, r²SCAN's mean masses were 8% off for the electrons of 12 semiconductors and 13% off for the holes of nine, which were mostly too light."}, "notes": ["A carrier's mass is the harmonic mean over directions.", "The distance to the next band is the least at one k-point, among the states within 0.1 eV of the edge.", "Coordinates of k are in the reciprocal axes of the conventional cell.", "The remaining notes are on the crystal's structure and ground state.", "The gap in r²SCAN is typically 20 to 30% too narrow, by our tests."], "values": {"electron_mass_mₑ": 0.35, "electron_masses_by_direction_mₑ": {"at 12° from the normal to the bc plane": 0.34, "across that direction": 0.36}, "electron_density_of_states_mass_mₑ": 0.35, "effective_density_of_conduction_states_at_300_K_per_cm3": 5.1e+18, "conduction_bottom_at": "Γ", "distance_to_the_next_conduction_band_eV": 2.5, "hole_mass_mₑ": 2.7, "hole_masses_by_direction_mₑ": {"at 5° from a": 1.7, "along b": 2.2, "at 5° from the normal to the ab plane": 13}, "hole_density_of_states_mass_mₑ": 5.1, "effective_density_of_valence_states_at_300_K_per_cm3": 2.9e+20, "valence_top_at": "zone-boundary point k = (1, 0, −0.5)", "distance_to_the_next_valence_band_eV": 0.0}, "structure": {"cell": {"a": 11.473, "b": 6.41, "c": 6.545, "beta": 105.05}, "sites": [["Zn", "8f", 0.2326, 0.0837, 0.1397], ["In", "4e", 0, 0.8083, 0.25], ["P", "4e", 0, 0.3308, 0.25], ["O", "8f", 0.039, 0.1817, 0.0942], ["O", "8f", 0.1018, 0.4732, 0.3688], ["O", "8f", 0.1861, 0.1319, 0.8147]], "relaxed_in": "r²SCAN", "starting_structure": "a calculated one from the Alexandria database"}, "ground_state": {"method": "r²SCAN", "program": "dft", "energy_above_hull_meV_per_atom": 36, "magnetic_order": "none"}, "notes_on_the_results": {"notes": ["Two bands meet at the valence top."]}, "run_times": {"this_property": ["r²SCAN single point with band energies, 5 runs (20 atoms, 48 k-points): from 10 s (bands at 72 k-points) to 20 s (bands at 320 k-points) on 16 vCPUs, summing to 83 s.", "r²SCAN single point with band energies (20 atoms, 48 k-points, bands at 1 k-point): 11 s on 4 vCPUs (AMD EPYC).", "BoltzTraP2, band interpolation and Boltzmann transport (20 atoms, 5 bands, 592 irreducible k-points): 7 s on 4 vCPUs (AMD EPYC).", "Together these used 23 vCPU-minutes."]}}